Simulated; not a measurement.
{"formula": "CrSi2", "space_group": "P6_222", "property": "a calculation that gave no result", "of": {"calculation": "a core-hole calculation", "settings": {"element": "Si", "functional": "hse06"}}, "method": {"name": "a core-hole calculation in HSE06, for the crystal as relaxed in r²SCAN", "program": "dft"}, "notes": ["The remaining notes are on the crystal's structure and ground state.", "A real form can lie above another if it is made at high pressure or temperature. DFT can also misrank two forms, as r²SCAN puts rutile above anatase, and hcp Co above bcc.", "r²SCAN puts the magnetic metals Cr, Fe and Co too low in energy beside many of their compounds, so one that has been made can seem unstable, most of all where that element is among its competing phases.", "In an intermetallic compound, boride, carbide or silicide of a transition metal, the gap in r²SCAN can be too wide as well as too narrow."], "caution": "The crystal's structure or ground state is in some doubt; see the notes after the results.", "structure": {"cell": {"a": 4.365, "c": 6.314}, "sites": [["Cr", "3c", 0.5, 0, 0], ["Si", "6i", 0.1662, 0.3324, 0]], "relaxed_in": "r²SCAN", "starting_structure": "a measured one from the Crystallography Open Database"}, "ground_state": {"method": "r²SCAN", "program": "dft", "energy_above_hull_meV_per_atom": 21, "magnetic_order": "none"}, "notes_on_the_results": {"notes": ["It was stopped before it finished.", "The remaining notes are on the crystal's structure and ground state.", "The crystal lies 21 meV per atom above another structure of this formula, one from the Materials Project in space group I4/mmm."]}, "run_times": {"this_calculation": ["HSE06 single point (9 atoms, 144 k-points): 18 s on 16 vCPUs (AMD EPYC).", "r²SCAN DFPT permittivity and Born charges with their ground state (9 atoms, 384 k-points, further k-points of its own for the field's response): 17 s on 16 vCPUs (AMD EPYC).", "pydefect, image-charge correction: 2 s on 4 vCPUs (Intel Xeon).", "HSE06 ΔSCF core-level binding energy from a ground state and a spin-polarised core-hole run, unfinished (72 atoms, 18 k-points): 6.0 h on 32 vCPUs (AMD EPYC).", "Together these used 192 vCPU-hours."]}}